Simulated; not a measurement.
{"formula": "GdYO2", "space_group": "R-3m", "property": "magnetic moments under pressure", "method": {"name": "r²SCAN, from cells of slightly less and more volume with the shape and atoms relaxed, at 0 K", "program": "dft", "known_error": "In our tests of r²SCAN on three strongly magnetic metals, the net moment's fall with pressure was within 12% of the measured one in two of them, but three times too small in YFe₂, and in 29 crystals whose d ln m/d ln V was 1 or more, another meta-GGA found no magnetic order in half, and typically differed by a factor of two in the rest."}, "notes": ["The remaining notes are on the crystal's structure and ground state.", "A non-collinear magnetic order, of which none was calculated, may be lower.", "Without a U, r²SCAN can turn an insulating oxide or halide with moments into a metal.", "r²SCAN can choose the wrong magnetic order in a metal."], "caution": "The crystal's structure or ground state is in some doubt; see the notes after the results.", "values": {"log_moment_slope_with_log_volume": 0.02, "hydrostatic_bulk_modulus_GPa": 108}, "structure": {"cell": {"a": 3.586, "c": 19.66}, "sites": [["Gd", "3a", 0, 0, 0], ["Y", "3b", 0, 0, 0.5], ["O", "6c", 0, 0, 0.1136]], "relaxed_in": "r²SCAN", "starting_structure": "a calculated one from the Alexandria database"}, "ground_state": {"method": "r²SCAN", "program": "dft", "energy_above_hull_meV_per_atom": 103, "magnetic_order": "antiferromagnetic"}, "notes_on_the_results": {"notes": ["With 2% less and more volume (steps of 0.02 in ln V), and the shape and atoms relaxed, in the same magnetic order, the pressure changes by +2.25 and −2.07 GPa, which is a bulk modulus of 108 GPa. Each 1% of volume changes a by 0.41% and c by 0.17%.", "The integral of the spin density's size, which is 1.85 μB per atom, changes by −0.05% when squeezed and by +0.05% when stretched, so d ln m/d ln V is 0.02.", "The remaining notes are on the crystal's structure and ground state.", "In its magnetic order, a distortion strains the crystal by up to 0.3%, which is averaged out in the structure that is given."]}, "run_times": {"this_property": ["r²SCAN relaxation in a fixed cell, 7 runs (8 atoms, 588 k-points, spin-polarised): from 27 s (2 steps) to 35 s (3 steps) on 16 vCPUs (AMD EPYC), summing to 3.7 min."]}}